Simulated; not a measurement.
{"formula": "TmAgSn", "space_group": "P-62m", "property": "band gap", "method": {"name": "HSE06, without phonons or spin–orbit coupling", "program": "our DFT code", "known_error": "In our tests HSE06 closed several narrow gaps, of up to 0.3 eV, and an optical one of 0.75 eV. A zero can also be false where the real crystal has a lower symmetry."}, "notes": ["The remaining notes are on the crystal's structure and ground state.", "A real form can lie above another if it is made at high pressure or temperature. DFT can also misrank two forms, as r²SCAN puts rutile above anatase, and hcp Co above bcc.", "Tm is calculated as trivalent, with its 4f electrons held in the core, so their moment and levels are left out. Its PAW file is pslibrary's, regenerated with an added f projector that was set by agreement with VASP.", "The ground state's values with spin–orbit coupling are our DFT code's without it, plus the changes that VASP finds in r²SCAN, since our DFT code can't add it with our PAW files that hold 4f electrons in the core."], "caution": "Some of these results are doubtful; see the notes after them.", "structure": {"cell": {"a": 7.308, "c": 4.433}, "sites": [["Tm", "3f", 0.4297, 0, 0], ["Ag", "3g", 0.753, 0, 0.5], ["Sn", "1a", 0, 0, 0], ["Sn", "2d", "1/3", "2/3", 0.5]], "relaxed_in": "r²SCAN", "starting_structure": "a calculated one from the Materials Project"}, "values": {"band_gap_eV": 0.0}, "ground_state": {"method": "r²SCAN", "program": "our DFT code", "energy_above_hull_meV_per_atom": 21, "band_gap_eV": 0.0, "band_gap_with_spin_orbit_eV": 0.0, "magnetic_order_without_4f_moments": "none"}, "notes_on_the_results": {"notes": ["The valence and conduction bands overlap, by at least 0.66 eV.", "With spin–orbit coupling a gap may open where bands touch or cross.", "The remaining notes are on the crystal's structure and ground state.", "The crystal lies 21 meV per atom above another structure of this formula, one from the Materials Project in space group P6_3mc."]}, "run_times": {"this_property": ["Our DFT code, HSE06 single point with band energies (9 atoms, 96 k-points, bands at 4 k-points): 2.2 min on 16 vCPUs (AMD EPYC)."]}}